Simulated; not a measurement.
{"formula": "KGa3", "space_group": "I-4m2", "property": "electric field gradients and quadrupole couplings", "method": {"name": "r²SCAN", "program": "dft", "known_error": "In our tests on 74 crystals, 83 quadrupole couplings of various elements lay typically 10% from the measured ones, and within 25% four times in five, though small ones can be far off."}, "notes": ["The gradients are for atoms at rest. Vzz is the tensor's principal value of largest size. A coupling is the size of eQVzz/h, for the isotope's tabulated quadrupole moment Q (Stone, IAEA, INDC(NDS)-0833, 2021). A site's number counts its element's sites in the structure's order."], "caution": "The crystal's structure or ground state is in some doubt; see the notes after the results.", "structure": {"cell": {"a": 6.232, "c": 14.716}, "sites": [["K", "2a", 0, 0, 0], ["K", "4f", 0, 0.5, 0.1264], ["Ga", "2b", 0, 0, 0.5], ["Ga", "8i", 0.2058, 0, 0.2219], ["Ga", "8i", 0.3061, 0, 0.3923]], "relaxed_in": "r²SCAN", "starting_structure": "a measured one from the Crystallography Open Database"}, "values": {"sites": {"K1": {"Vzz_1e21_V_per_m2": -1.57, "asymmetry": 0.0, "isotope": "39K", "quadrupole_coupling_size_MHz": 2.29, "highest_NQR_line_MHz": 1.15}, "K2": {"Vzz_1e21_V_per_m2": -1.44, "asymmetry": 0.24, "isotope": "39K", "quadrupole_coupling_size_MHz": 2.1, "highest_NQR_line_MHz": 1.06}, "Ga1": {"Vzz_1e21_V_per_m2": -1.47, "asymmetry": 0.0, "Vzz_axis": "along c", "isotope": "69Ga", "quadrupole_coupling_size_MHz": 6.09, "highest_NQR_line_MHz": 3.04}, "Ga2": {"Vzz_1e21_V_per_m2": 4.82, "asymmetry": 0.78, "Vzz_axis": "at right angles to c", "isotope": "69Ga", "quadrupole_coupling_size_MHz": 19.9, "highest_NQR_line_MHz": 10.9}, "Ga3": {"Vzz_1e21_V_per_m2": 10.1, "asymmetry": 0.59, "Vzz_axis": "at right angles to c", "isotope": "69Ga", "quadrupole_coupling_size_MHz": 41.8, "highest_NQR_line_MHz": 22.1}}}, "ground_state": {"method": "r²SCAN", "program": "dft", "energy_above_hull_meV_per_atom": 0, "magnetic_order": "none"}, "notes_on_the_results": {"notes": ["By Löwdin's projections, Ga1's p orbital along the axis of Vzz holds 0.80 electrons, and the two across it 0.83 each on average; Ga2's p orbital along the axis of Vzz holds 0.67 electrons, and the two across it 0.74 each on average; Ga3's p orbital along the axis of Vzz holds 0.64 electrons, and the two across it 0.79 each on average. These counts move charge from anions to cations, so they compare only between sites with like neighbours, and to about 0.03 electron. In our tests an imbalance of under 0.2 electron followed the gradient poorly.", "The remaining notes are on the crystal's structure and ground state.", "In r²SCAN, a gap as narrow as this crystal's is often half the real one, or less."]}, "run_times": {"this_property": ["r²SCAN single point with electric field gradients (12 atoms, 147 k-points): 16 s on 4 vCPUs (AMD EPYC).", "r²SCAN single point (12 atoms, 147 k-points): 24 s on 4 vCPUs (AMD EPYC).", "Together these used 2.7 vCPU-minutes."]}}